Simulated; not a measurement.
{"formula": "CuFeAlO4", "space_group": "P2_1", "property": "refractive index and optical absorption", "method": {"name": "r²SCAN+U by independent particles, moved to HSE06's gap, without excitons, local fields, phonons or spin–orbit coupling", "program": "dft", "known_error": "We have no test on magnets, and in our tests on 54 other crystals with direct gaps over 1.2 eV, it missed the refractive index measured below the gap by 3% on average."}, "notes": ["The onsets share the error of HSE06's gap. In our tests on 44 magnetic insulators of 3d metals, HSE06 missed the measured gap, mostly an edge of absorption, by 0.7 eV on average, and was usually too wide.", "The remaining notes are on the crystal's structure and ground state.", "r²SCAN binds monovalent Cu in oxides too weakly against divalent Cu and the metal, by about 0.1 eV for each Cu atom in our test against measurement. So it makes Cu₂O unstable against CuO and Cu, though the real one is stable.", "r²SCAN+U can choose the wrong magnetic order, or give one to a crystal that really has none."], "caution": "Some of these results are doubtful; see the notes after them.", "structure": {"cell": {"a": 5.733, "b": 8.369, "c": 5.788, "beta": 91.06}, "sites": [["Cu", "2a", 0.0025, 0, 0.2526], ["Cu", "2a", 0.2484, 0.7437, 0.5017], ["Fe", "2a", 0.2467, 0.1199, 0.7528], ["Fe", "2a", 0.2586, 0.3771, 0.2437], ["Al", "2a", 0.2495, 0.7489, 0.0012], ["Al", "2a", 0.497, 0.4966, 0.7495], ["O", "2a", 0.0141, 0.762, 0.7784], ["O", "2a", 0.0346, 0.7332, 0.2433], ["O", "2a", 0.258, 0.4944, 0.5249], ["O", "2a", 0.2634, 0.5183, 0.9782], ["O", "2a", 0.2626, 0.9816, 0.0208], ["O", "2a", 0.2678, 0.0008, 0.4738], ["O", "2a", 0.4763, 0.7324, 0.7571], ["O", "2a", 0.4979, 0.7667, 0.2231]], "relaxed_in": "r²SCAN+U (U = 2.5 eV on Fe)", "starting_structure": "a calculated one from the Open Quantum Materials Database"}, "values": {"refractive_index_at_long_wavelengths": 2.07, "electronic_permittivity": 4.28, "refractive_index_at_589_nm": 2.15, "refractive_index_at_589_nm_by_polarisation": {"along b": 2.1, "at 10° from c": 2.14, "nearly perpendicular to the bc plane": 2.21}, "birefringence_at_long_wavelengths": 0.099, "birefringence_at_589_nm": 0.114, "abbe_number": 15, "onset_of_direct_absorption_at_1_per_μm_eV": 3.27, "onset_above_band_gap_eV": 0.04, "onset_of_direct_absorption_at_10_per_μm_eV": 3.31, "direct_absorption_at_589_nm_per_μm": 0, "efficiency_of_an_ideal_solar_cell_0.5_μm_thick_by_direct_absorption_percent": 2.2}, "ground_state": {"method": "r²SCAN+U", "program": "dft", "energy_above_hull_meV_per_atom": 53, "magnetic_order": "antiferromagnetic"}, "notes_on_the_results": {"notes": ["Every transition is moved up by 2.33 eV, which makes the least direct gap 3.27 eV, as in HSE06. The band gap in HSE06 is 3.23 eV, and without phonons nothing is absorbed between the two.", "The transition across r²SCAN+U's least direct gap is forbidden or nearly so: its Kane energy 2|p|²/m is under 0.01 eV. No transition at that point up to 3.0 eV higher has a mean Kane energy of 1 eV. But absorption is strong just above that gap, so the transition across the least direct gap doesn't describe the edge.", "The polarisations' onsets lie close together: their spread, from where one reaches 1 per μm to where all do, is 0.01 eV.", "Up to 10 eV, the mean ε₂, smoothed, has peaks of 1.3 at 3.4 eV, 5.0 at 4.3 eV, 3.3 at 5.3 eV and 3.2 at 6.1 eV.", "The shift exceeds the gap that it corrects, so the strength of the absorption near the edge is uncertain. Where that absorption is strong, the index is uncertain too, even at long wavelengths. In a magnet one shift for all transitions is crude, and those within an ion's own shell, which colour many such crystals, are missing.", "The remaining notes are on the crystal's structure and ground state.", "The crystal's relaxation began in space group P4_122 with 28 atoms in the primitive cell, and didn't keep that symmetry.", "The crystal has moments on Cu, which has no U, and in our tests on such compounds the gap in r²SCAN+U was typically a third of HSE06's."]}, "run_times": {"this_property": ["HSE06 single point with band energies (56 atoms, 18 k-points, bands at 7 k-points, spin-polarised): 5.2 min on 32 vCPUs (AMD EPYC).", "r²SCAN+U single point with independent-particle optics, 2 runs (56 atoms, 96 k-points, spin-polarised): 8.9 min (1 k-point for the optics, 107 empty bands) and 91 min (175 empty bands) on 16 vCPUs.", "Together these used 30 vCPU-hours."]}}